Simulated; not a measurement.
{"formula": "BaAg7Al5", "space_group": "Imm2", "property": "electric field gradients and quadrupole couplings", "method": {"name": "r²SCAN", "program": "dft", "known_error": "In our tests on 74 crystals, 83 quadrupole couplings of various elements lay typically 10% from the measured ones, and within 25% four times in five, though small ones can be far off."}, "notes": ["The gradients are for atoms at rest. Vzz is the tensor's principal value of largest size. A coupling is the size of eQVzz/h, for the isotope's tabulated quadrupole moment Q (Stone, IAEA, INDC(NDS)-0833, 2021). A site's number counts its element's sites in the structure's order."], "caution": "Some of these results are doubtful; see the notes after them.", "structure": {"cell": {"a": 5.402, "b": 9.536, "c": 9.433}, "sites": [["Ba", "2a", 0, 0, 0], ["Ag", "2a", 0, 0, 0.3422], ["Ag", "2a", 0, 0, 0.6498], ["Ag", "2b", 0, 0.5, 0.271], ["Ag", "4d", 0, 0.2798, 0.5061], ["Ag", "4d", 0, 0.3488, 0.998], ["Al", "2b", 0, 0.5, 0.7392], ["Al", "8e", 0.2484, 0.2527, 0.2531]], "relaxed_in": "r²SCAN", "starting_structure": "a calculated one from the Alexandria database"}, "values": {"sites": {"Ba": {"Vzz_1e21_V_per_m2": 2.58, "asymmetry": 0.43, "isotope": "137Ba", "quadrupole_coupling_size_MHz": 14.7, "highest_NQR_line_MHz": 7.6}, "Ag1": {"Vzz_1e21_V_per_m2": 2.98, "asymmetry": 0.34}, "Ag2": {"Vzz_1e21_V_per_m2": 3.57, "asymmetry": 0.03}, "Ag3": {"Vzz_1e21_V_per_m2": -2.38, "asymmetry": 0.43}, "Ag4": {"Vzz_1e21_V_per_m2": 3.7, "asymmetry": 0.97}, "Ag5": {"Vzz_1e21_V_per_m2": -2.48, "asymmetry": 0.81}, "Al1": {"Vzz_1e21_V_per_m2": 0.76, "asymmetry": 0.46, "Vzz_axis": "along c", "isotope": "27Al", "quadrupole_coupling_size_MHz": 2.68, "highest_NQR_line_MHz": 0.774}, "Al2": {"Vzz_1e21_V_per_m2": 0.79, "asymmetry": 0.24, "Vzz_axis": "at 87° to its shortest bond (to Al)", "isotope": "27Al", "quadrupole_coupling_size_MHz": 2.79, "highest_NQR_line_MHz": 0.826}}}, "ground_state": {"method": "r²SCAN", "program": "dft", "energy_above_hull_meV_per_atom": 33, "magnetic_order": "none"}, "notes_on_the_results": {"notes": ["At Al1, a coarser mesh of k-points changes the gradient by 12%.", "At Al2, a coarser mesh of k-points changes the gradient by 6%.", "By Löwdin's projections, Al1's p orbital along the axis of Vzz holds 0.86 electrons, and the two across it 0.77 each on average; Al2's p orbital along the axis of Vzz holds 0.90 electrons, and the two across it 0.85 each on average. These counts move charge from anions to cations, so they compare only between sites with like neighbours, and to about 0.03 electron. In our tests an imbalance of under 0.2 electron followed the gradient poorly.", "At Ba, Ag1, Ag2, Ag3, Ag4 and Ag5, a coarser mesh of k-points may change the gradient by up to a quarter, or by 0.04 × 10²¹ V/m² where it is small.", "Where the asymmetry is near 1, Vzz's sign and axis say little."]}, "run_times": {"this_property": ["r²SCAN single point with electric field gradients, 2 runs (13 atoms): 16 s (360 k-points) and 25 s (768 k-points) on 16 vCPUs (AMD EPYC).", "r²SCAN single point (13 atoms, 360 k-points): 26 s on 16 vCPUs (AMD EPYC).", "Together these used 18 vCPU-minutes."]}}